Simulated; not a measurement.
{"formula": "C4H13NO6P2Zn", "space_group": "P-1", "property": "lattice thermal conductivity", "of": {"temperature_K": 600}, "method": {"name": "the phonons' Boltzmann equation with three-phonon, four-phonon and isotope scattering, and wave-like tunnelling between branches, on forces from r²SCAN+rVV10", "program": "The DFT code, phono3py 4.13 and FourPhonon 1.3, with our own scripts for the force constants", "known_error": "In our tests near 300 K, some in PBEsol, crystals that were too anharmonic for this method or had imaginary modes came out at 0.3 to 4 times the measured value."}, "notes": ["An element's sites are numbered in the order in which the structure lists them.", "Wavevectors q are in the reciprocal axes of the conventional cell.", "The remaining notes are on the crystal's structure and ground state.", "The gap in r²SCAN+rVV10 is typically 20 to 30% too narrow, by our tests."], "caution": "Some of these results are doubtful; see the notes after them.", "values": {"conductivity_W_per_m_K": null}, "structure": {"cell": {"a": 4.802, "b": 9.891, "c": 10.291, "alpha": 94.08, "beta": 97.98, "gamma": 90.57}, "sites": [["N", "2i", 0.1504, 0.0557, 0.1905], ["H", "2i", 0.0593, 0.4176, 0.3471], ["H", "2i", -0.0084, 0.0608, 0.2485], ["H", "2i", 0.0974, 0.6247, 0.2287], ["H", "2i", 0.066, 0.4841, 0.9037], ["H", "2i", 0.1059, 0.1194, 0.114], ["H", "2i", 0.1583, 0.9579, 0.1508], ["H", "2i", 0.1839, 0.6761, 0.7683], ["H", "2i", 0.2618, 0.579, 0.4858], ["H", "2i", 0.3118, 0.3953, 0.6527], ["H", "2i", 0.3384, 0.0826, 0.2482], ["H", "2i", 0.32, 0.7267, 0.0068], ["H", "2i", 0.4676, 0.3408, 0.4013], ["H", "2i", 0.5032, 0.4904, 0.7888], ["Zn", "2i", 0.3504, 0.1116, 0.6288], ["C", "2i", 0.1068, 0.4073, 0.827], ["C", "2i", 0.1658, 0.5988, 0.6859], ["C", "2i", 0.292, 0.4681, 0.7362], ["C", "2i", 0.3041, 0.6498, 0.5732], ["P", "2i", 0.1809, 0.8135, 0.5288], ["P", "2i", 0.2347, 0.2608, 0.9079], ["O", "2i", 0.001, 0.2097, 0.9785], ["O", "2i", 0.1406, 0.1914, 0.4827], ["O", "2i", 0.2666, 0.8484, 0.3973], ["O", "2i", 0.3039, 0.9155, 0.6441], ["O", "2i", 0.3391, 0.1554, 0.8126], ["O", "2i", 0.5044, 0.6924, 0.986]], "relaxed_in": "r²SCAN+rVV10", "starting_structure": "a measured one from the Crystallography Open Database"}, "ground_state": {"method": "r²SCAN+rVV10", "program": "dft", "energy_above_hull_meV_per_atom": 24, "magnetic_order": "none"}, "notes_on_the_results": {"notes": ["The conductivity isn't settled, since the calculation gives its phonons a mean width of 50.3% of their frequencies, counting none as over 100%, which is too wide for the method, whose limit is 8%. That width may be the method's error, since the crystal has stiff bonds, with phonons up to 3378 cm⁻¹, and where such bonds swing, as in a molecular ion, this method can overstate four-phonon scattering. Without four-phonon scattering, whose calculated rates are unsure once they are so high, the mean width would be 6.6%. The fitted force constants give no imaginary phonon.", "The mesh of phonons is too coarse for it. Much of the heat would pass by tunnelling between modes, which this method overestimates in a crystal of weakly bound layers, chains or molecules. The solution itself came to 2.80 W/(m K), as a mean over directions. That and the figures below may be far off, and count as no values. In our tests, crystals that were too anharmonic mostly came out at 0.4 to 0.9 times their measured conductivities, but CuI at 4 times. The force constants were fitted to the forces in 142 randomly displaced supercells, with Born charges found by perturbation theory with r²SCAN.", "By direction, the solution came to 3.26 W/(m K) along a, 2.19 along b and 2.71 along c, and its principal values are 1.57, 2.91 and 3.93. The lowest lies 35° from b. The lowest isn't settled, since much of it is tunnelling between modes, which this method overestimates across weakly bound layers or chains.", "The heat capacity is 2.93 MJ/(m³ K). In displacements as large as classical thermal motion's, the cubic forces are 21% of the harmonic ones. The strongest bonds set that figure, which says little of a loosely held atom. Over all the modes, most of which carry little heat, the phonons' widths are on average 50.3% of their frequencies, and would be 6.6% without four-phonon scattering. Four-phonon collisions make 75% of the scattering of those that carry the heat.", "Half of the heat is carried by phonons below 45 cm⁻¹, and nine tenths below 990, in a spectrum that reaches 3378 and whose widest gap runs from 1738 to 2979. Half is carried by free paths of over 0.54 nm, in modes that hold 0.52% of the heat capacity. Half is carried by phonons that are faster than 1.8 km/s, and half by those that live longer than 0.24 ps. These medians follow whichever modes still carry the heat, so more scattering can raise them.", "By frequency, in steps of 200 cm⁻¹ from zero, the shares of the heat are 77, 6, 4, 1, 1 and 8%, with 2% above 1200. By branch, counted from the lowest at each wavevector, the first 6 carry 14, 32, 14, 6, 1 and 1%, and the other 156 together 31%.", "These are the 8 modes with the largest shares of the heat on this mesh of 81 wavevectors, each with its number of equivalent wavevectors, its frequency, speed and lifetime, and their joint share: branch 3 at q = (1/9, 0, 0), ×2, 36 cm⁻¹, 4.4 km/s, 0.53 ps, 7.6%; branch 2 at q = (1/9, 1/3, −1/3), ×2, 39 cm⁻¹, 2.7 km/s, 0.67 ps, 5.0%; branch 2 at q = (1/9, 0, 0), ×2, 17 cm⁻¹, 2.4 km/s, 0.82 ps, 3.4%; branch 1 at q = (0, 0, 1/3), ×2, 17 cm⁻¹, 1.2 km/s, 1.8 ps, 3.3%; branch 2 at q = (1/9, 1/3, 1/3), ×2, 38 cm⁻¹, 3.2 km/s, 0.38 ps, 3.1%; branch 2 at q = (1/9, −1/3, 0), ×2, 39 cm⁻¹, 3.1 km/s, 0.30 ps, 3.0%; branch 3 at q = (1/9, 0, −1/3), ×2, 46 cm⁻¹, 2.6 km/s, 0.37 ps, 2.7%; branch 4 at q = (0, 1/3, 0), ×2, 50 cm⁻¹, 3.2 km/s, 0.19 ps, 2.7%. The modes nearest Γ also stand for the longer waves that the mesh misses, so their shares, and those of the lowest frequencies, depend on the mesh. The four-phonon rates are sampled at random, so the lifetime and share of a mode that is scattered mostly that way can be far off.", "It would be 8% higher without four-phonon scattering, the same with one isotope of each element, and the same by relaxation times. Tunnelling between modes gives 99% of it, or 2.8 W/(m K), which is left out of the shares of the heat above. In grains of 100 nm, whose walls scatter every phonon, it is 2.80 W/(m K), or 100% as much. That includes 2.8 W/(m K) of tunnelling, which was calculated again with the walls' scattering added to the modes' widths. Of the heat in those grains, tunnelling aside, half is carried below 46 cm⁻¹ and nine tenths below 998, and the lowest three branches carry 60%. Tunnelling isn't calculated again for the mean values without four-phonon scattering and with one isotope of each element, but is held at 2.8 W/(m K).", "By the fitted force constants, the lowest optical mode at Γ is 51 cm⁻¹, moving the atoms mostly along a, with 49% of its kinetic energy on O (19% on O6 and 16% on O1), 29% on P (27% on P2) and 12% on C; and the lowest mode of the waves that double the cell, at q = (0, 0, 1/2), is 20 cm⁻¹, moving the atoms mostly along a, with 32% of its kinetic energy on O, 22% on Zn, 21% on P (11% on P1 and 11% on P2) and 16% on C. Under 40 cm⁻¹ the fit can be off by tens of cm⁻¹, and can hide a weak instability. A mode can be low because its atoms are heavy, so these shares needn't show which atom is held most loosely.", "At 600 K its phonons are strongly damped. Heat then also shifts their frequencies, which is left out, and can change the value by a third or more. The widths and the four-phonon share may be too high, and the conductivity too low, since the crystal has stiff bonds, with phonons up to 3378 cm⁻¹, and where such bonds swing, as in a molecular ion, this method can overstate four-phonon scattering. Hydrogen's zero-point motion is large, and its effect on the force constants is left out. In our test, r²SCAN gave LiH 1.5 times its measured conductivity, and NaH 3 times a pressed pellet's.", "In its harmonic spectrum, by frozen waves, a mode at Γ or on the zone's boundary is too soft, beside the calculation's noise, to be sure of its frequency or that it's real."]}, "run_times": {"this_property": ["Drawing of randomly displaced supercells: 17 s on 4 vCPUs (AMD EPYC).", "r²SCAN+rVV10 single point, 146 runs: from 8 s (162 atoms, 4 k-points) to 61 s (270 atoms, 4 k-points) on 16 vCPUs, summing to 61 min.", "r²SCAN DFPT permittivity and Born charges with their ground state (54 atoms, 20 k-points, further k-points of its own for the field's response): 31 s on 16 vCPUs (Intel Xeon).", "phono3py and FourPhonon, phonon Boltzmann transport with three-phonon scattering and randomly sampled four-phonon processes, after a fit of force constants to given forces (54 atoms, 81 three-phonon q-points): 2.2 h on 16 vCPUs (Intel Xeon).", "Together these used 52 vCPU-hours."]}}